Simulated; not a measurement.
{"material": "amorphous SiO₂/largely crystalline HfO₂ with an oxide layer of 50% Ba and 50% Li", "family": "dipole layers between amorphous silica and largely crystalline hafnia", "design": {"dopant": "Li", "codopant": "Ba", "share": 50}, "added_cations_1e14_per_cm2": {"Ba": 3.63, "Li": 3.63}, "method": "Learned potentials made this structure. NEP89 quenched the two films, and PET-MAD relaxed them, and then, with every mass set to 25 u, melted the middle of the stack at 5000 K, held it at 3200 K for 4.5 ps, cooled it to 1400 K in 9 ps and then to 100 K, and relaxed it. r²SCAN at 500 eV (PAW, Γ point, dipole correction) then relaxed it for up to 12 steps, towards 0.12 eV/Å. Atoms tagged 0 stayed where the potentials put them, and those tagged 2 moved as one body. The undoped stacks' and crystalline oxides' values were calculated beforehand in the DFT code, with the same PAW files. A threshold shift is the vacuum step of a blank, which is the same stack with a layer of HfO₂, less this stack's.", "check_against_measurements": "This method missed its check: for six elements, differences between mean shifts were 0.32 V off, where 0.25 was allowed and predicting no change gives 0.44. That supports a large change's direction, and not its size. The other quantities are unchecked. No measured shift was compared for Ba. No measured shift was compared for Li.", "limits": "There is no silicon channel, gate metal or fixed charge, and the layer was put at the interface by hand. The potentials have no explicit long-range electrostatics. PET-MAD's energies favour large dipoles more than r²SCAN's do, so it probably exaggerates differences between layers. The slab's free faces can set its gap. The melt's height is fixed by an assumed volume for each oxide, which the added thickness mostly repeats.", "note": "This is one small glass. Its step scatters from glass to glass by 0.6 to 1.2 V, depending on the layer, so only the mean of many is a prediction. A state's shares are as the DFT code divides it among the atoms, and another division would give other shares.", "zero_of_the_shifts": "The blank only adds HfO₂ to HfO₂, which should shift nothing, yet its vacuum step lies 0.26 ± 0.05 V from that of the stack with no layer, for an unknown cause. So the zero of these shifts is unsure by about that much, and those from the blank were mostly more negative than the measured ones.", "threshold_shift_of_all_cells_V": {"mean": -1.158, "standard_error": 0.077, "cells": 126, "mean_from_the_stack_with_no_layer": -0.893}, "r2SCAN": {"vacuum_step_hafnia_less_silica_eV": -0.607, "slab_gap_eV": 3.924, "highest_filled_state_shares": {"Si": 0.0, "O": 0.94, "Hf": 0.04, "Li": 0.0, "Ba": 0.01}, "lowest_empty_state_shares": {"Si": 0.0, "O": 0.4, "Hf": 0.6, "Li": 0.0, "Ba": 0.0}, "threshold_shift_V": -1.245, "largest_force_left_eV_per_angstrom": 0.187, "dopants": {"Ba": {"effective_coordination_number": 5.93, "oxygen_bond_angstrom": 2.725, "share_of_its_oxygens_on_Si": 0.37, "share_of_its_oxygens_on_Hf": 0.68}, "Li": {"effective_coordination_number": 2.37, "oxygen_bond_angstrom": 1.921, "share_of_its_oxygens_on_Si": 0.4, "share_of_its_oxygens_on_Hf": 0.7}}, "Si_O_Si_bridges": 45, "oxygens_on_one_Si": 6, "O_O_bonds": 0}, "structure_from_the_learned_potentials": {"cell_angstrom": [10.5, 10.5, 28.0], "elements": "Si Si Si O O O O O Si O O O O O O O O O Si O Si O O O Si O O O O O Si O Si O O Si Si O Si Si Si O O O Si O O O Si O O Si O Si Si O O O O O O O O Si O O O Si Si O Si Si Hf O O Hf Hf O Hf O O O O O O Hf O Hf O Hf Hf O O Hf Hf O O O O Hf O O Hf O O O O Hf Hf Hf O Hf O O O O O Hf O O O O O Hf O Hf Hf O Hf O O O Hf O Hf O O O O O Hf O O O O Li O O Li Ba Ba Ba O Li O O Ba Li", "tags": "10100011001001011011010010101011010110001111011001101101000110010101100012212221222112122222121212221112112111221111212111212122111122222121112111111111111111", "positions_angstrom": [[6.14, 9.339, 10.47], [5.356, 6.507, 5.666], [5.548, 1.588, 9.021], [4.18, 5.397, 5.505], [1.628, 4.806, 5.433], [1.114, 8.47, 7.6], [4.813, 2.266, 10.27], [4.76, 3.798, 12.285], [8.049, 5.33, 5.877], [6.78, 2.412, 8.33], [0.262, 1.822, 12.918], [6.089, 2.103, 5.814], [2.906, 4.525, 7.729], [2.804, 2.068, 12.098], [0.042, 10.028, 5.801], [0.358, 3.122, 9.818], [5.386, 6.27, 12.348], [6.75, 5.894, 5.072], [3.036, 5.569, 8.969], [7.772, 9.391, 10.647], [1.043, 8.726, 6.007], [5.568, 8.095, 9.539], [2.514, 9.02, 5.448], [9.442, 9.755, 8.134], [0.566, 1.547, 9.389], [4.476, 9.098, 7.352], [7.11, 8.78, 14.229], [7.927, 3.803, 6.386], [1.786, 10.144, 12.439], [8.487, 1.21, 6.583], [9.875, 4.124, 10.601], [1.982, 0.986, 9.685], [0.017, 8.71, 8.757], [2.822, 5.514, 12.223], [3.513, 2.834, 5.792], [1.788, 1.194, 13.023], [9.164, 2.251, 12.824], [0.571, 7.324, 5.347], [4.574, 1.642, 6.165], [4.758, 7.742, 8.186], [4.39, 2.26, 11.853], [8.897, 3.323, 11.604], [5.91, 0.11, 9.481], [5.271, 1.41, 12.88], [0.358, 5.767, 5.786], [9.802, 0.77, 10.228], [0.916, 9.034, 10.056], [5.62, 6.753, 7.248], [9.351, 6.058, 8.312], [1.706, 5.844, 9.855], [9.04, 4.972, 9.484], [4.083, 9.208, 5.771], [4.213, 5.182, 10.03], [1.486, 6.024, 11.453], [9.804, 0.37, 7.005], [9.646, 7.409, 9.119], [4.896, 7.964, 5.046], [0.142, 5.61, 7.407], [4.504, 1.344, 7.77], [8.33, 0.884, 12.39], [5.437, 9.382, 11.889], [0.369, 1.413, 7.71], [4.37, 0.25, 5.347], [4.386, 5.257, 11.668], [9.456, 5.36, 5.051], [1.313, 7.519, 12.09], [3.315, 7.041, 8.352], [0.892, 9.045, 11.68], [8.913, 10.367, 11.261], [8.207, 6.273, 7.198], [3.06, 4.377, 6.106], [7.349, 2.369, 6.794], [6.312, 6.142, 17.395], [9.826, 5.165, 22.897], [6.33, 7.972, 22.953], [8.239, 8.484, 18.95], [1.08, 9.123, 22.522], [9.828, 10.415, 22.898], [8.077, 3.872, 22.526], [2.493, 3.906, 18.521], [1.078, 7.653, 21.131], [1.077, 5.129, 20.939], [2.827, 5.165, 22.893], [2.698, 5.069, 15.782], [7.982, 2.157, 17.088], [2.828, 1.29, 21.423], [1.432, 1.483, 16.996], [8.08, 9.122, 22.526], [6.325, 2.722, 22.954], [6.327, 1.286, 21.428], [1.078, 3.873, 22.521], [8.076, 2.402, 21.14], [4.848, 10.024, 17.781], [2.829, 6.539, 21.423], [8.29, 2.923, 18.825], [4.587, 10.378, 20.94], [4.427, 7.198, 17.227], [2.829, 7.975, 22.948], [4.584, 5.13, 20.941], [4.579, 3.873, 22.524], [10.03, 9.233, 18.372], [2.901, 1.584, 19.376], [1.028, 8.08, 18.856], [8.079, 7.652, 21.137], [9.692, 5.285, 15.701], [7.708, 4.77, 18.081], [8.077, 5.126, 20.943], [2.994, 5.626, 17.634], [9.558, 5.692, 17.586], [2.535, 10.327, 16.143], [4.581, 7.654, 21.135], [9.826, 1.287, 21.426], [2.867, 6.967, 19.352], [9.846, 9.298, 12.102], [10.144, 3.847, 18.259], [6.319, 2.034, 19.234], [8.078, 10.377, 20.944], [6.247, 0.855, 17.307], [6.328, 5.163, 22.9], [7.532, 9.961, 17.925], [1.04, 6.572, 17.462], [2.476, 9.216, 18.08], [1.077, 10.378, 20.939], [5.7, 10.085, 13.848], [9.831, 7.975, 22.949], [4.359, 8.476, 18.81], [4.582, 9.123, 22.524], [1.076, 2.402, 21.132], [1.102, 2.349, 18.699], [1.14, 9.262, 15.556], [6.26, 7.502, 19.192], [9.796, 1.594, 19.354], [6.33, 6.537, 21.427], [4.579, 2.404, 21.134], [9.828, 6.538, 21.425], [6.329, 10.413, 22.902], [2.83, 10.416, 22.892], [8.567, 2.805, 14.175], [2.826, 2.725, 22.947], [4.895, 4.799, 18.118], [4.383, 2.954, 18.866], [4.658, 2.227, 17.079], [9.829, 2.725, 22.951], [9.76, 6.882, 19.375], [6.218, 5.773, 15.494], [3.094, 0.181, 8.62], [4.075, 9.593, 14.899], [8.135, 7.26, 17.311], [9.144, 3.407, 15.77], [7.842, 6.565, 13.572], [9.183, 10.083, 15.78], [3.966, 7.053, 14.438], [6.46, 0.735, 15.349], [2.308, 2.836, 15.759], [0.124, 5.168, 11.665], [2.303, 1.289, 14.548], [5.96, 3.218, 14.766], [0.961, 5.77, 15.554]]}, "structure_after_r2SCAN": {"cell_angstrom": [10.5, 10.5, 28.0], "elements": "Si Si Si O O O O O Si O O O O O O O O O Si O Si O O O Si O O O O O Si O Si O O Si Si O Si Si Si O O O Si O O O Si O O Si O Si Si O O O O O O O O Si O O O Si Si O Si Si Hf O O Hf Hf O Hf O O O O O O Hf O Hf O Hf Hf O O Hf Hf O O O O Hf O O Hf O O O O Hf Hf Hf O Hf O O O O O Hf O O O O O Hf O Hf Hf O Hf O O O Hf O Hf O O O O O Hf O O O O Li O O Li Ba Ba Ba O Li O O Ba Li", "tags": "10100011001001011011010010101011010110001111011001101101000110010101100012212221222112122222121212221112112111221111212111212122111122222121112111111111111111", "positions_angstrom": [[6.07, 9.357, 10.472], [5.356, 6.507, 5.666], [5.545, 1.611, 9.005], [4.18, 5.397, 5.505], [1.628, 4.806, 5.433], [1.114, 8.47, 7.6], [4.787, 2.386, 10.162], [4.821, 3.881, 12.229], [8.049, 5.33, 5.877], [6.78, 2.412, 8.33], [0.369, 1.876, 12.561], [6.089, 2.103, 5.814], [2.906, 4.525, 7.729], [2.939, 2.051, 12.057], [0.042, 10.028, 5.801], [0.251, 3.129, 9.788], [5.276, 6.414, 12.224], [6.75, 5.894, 5.072], [3.015, 5.574, 8.952], [7.694, 9.4, 10.727], [1.043, 8.726, 6.007], [5.582, 8.109, 9.515], [2.514, 9.02, 5.448], [9.442, 9.755, 8.134], [0.506, 1.559, 9.392], [4.476, 9.098, 7.352], [6.982, 9.15, 14.204], [7.927, 3.803, 6.386], [1.817, 10.138, 12.362], [8.487, 1.21, 6.583], [9.8, 4.134, 10.597], [1.923, 1.029, 9.737], [0.017, 8.71, 8.757], [2.78, 5.452, 12.133], [3.513, 2.834, 5.792], [1.827, 1.212, 12.88], [9.297, 2.236, 12.765], [0.571, 7.324, 5.347], [4.574, 1.642, 6.165], [4.758, 7.742, 8.186], [4.486, 2.352, 11.761], [8.831, 3.356, 11.644], [5.885, 0.147, 9.507], [5.491, 1.491, 12.627], [0.358, 5.767, 5.786], [9.721, 0.758, 10.171], [0.938, 9.04, 10.029], [5.62, 6.753, 7.248], [9.351, 6.058, 8.312], [1.666, 5.848, 9.806], [8.98, 4.982, 9.473], [4.083, 9.208, 5.771], [4.208, 5.186, 9.976], [1.448, 6.002, 11.403], [9.804, 0.37, 7.005], [9.647, 7.409, 9.123], [4.896, 7.964, 5.046], [0.142, 5.61, 7.407], [4.504, 1.344, 7.77], [8.402, 0.898, 12.41], [5.253, 9.365, 11.822], [0.369, 1.413, 7.71], [4.37, 0.25, 5.347], [4.361, 5.306, 11.604], [9.456, 5.36, 5.051], [1.304, 7.503, 12.056], [3.315, 7.041, 8.352], [0.894, 9.039, 11.648], [8.887, 10.368, 11.256], [8.207, 6.273, 7.198], [3.06, 4.377, 6.106], [7.349, 2.369, 6.794], [5.719, 6.268, 17.115], [9.212, 5.306, 22.581], [5.715, 8.113, 22.636], [7.602, 8.598, 18.658], [0.465, 9.264, 22.205], [9.214, 10.556, 22.582], [7.462, 4.013, 22.21], [1.877, 4.045, 18.12], [0.464, 7.794, 20.814], [0.462, 5.27, 20.623], [2.212, 5.306, 22.576], [2.077, 5.412, 15.455], [7.353, 2.22, 16.871], [2.214, 1.43, 21.106], [0.841, 1.488, 16.714], [7.466, 9.263, 22.209], [5.71, 2.864, 22.637], [5.713, 1.427, 21.112], [0.463, 4.014, 22.204], [7.461, 2.543, 20.823], [4.129, 10.129, 17.362], [2.214, 6.68, 21.106], [7.698, 3.085, 18.51], [3.972, 10.52, 20.624], [3.849, 7.362, 16.938], [2.214, 8.116, 22.632], [3.969, 5.27, 20.625], [3.964, 4.014, 22.207], [9.4, 9.375, 18.124], [2.287, 1.757, 19.078], [0.42, 8.246, 18.607], [7.464, 7.793, 20.82], [9.209, 5.638, 15.314], [7.141, 4.905, 17.746], [7.463, 5.267, 20.626], [2.388, 5.807, 17.31], [8.981, 5.868, 17.246], [2.235, 10.389, 15.985], [3.966, 7.794, 20.818], [9.211, 1.428, 21.109], [2.281, 7.1, 19.049], [9.842, 9.281, 12.04], [9.57, 3.949, 17.692], [5.695, 2.205, 18.939], [7.463, 10.518, 20.627], [5.587, 1.009, 17.081], [5.713, 5.304, 22.583], [6.793, 10.068, 17.738], [0.438, 6.768, 17.205], [1.895, 9.399, 17.988], [0.462, 10.519, 20.622], [5.445, 10.231, 13.73], [9.217, 8.116, 22.632], [3.758, 8.604, 18.542], [3.967, 9.264, 22.207], [0.461, 2.543, 20.815], [0.514, 2.479, 18.332], [0.914, 9.222, 15.355], [5.659, 7.58, 18.93], [9.207, 1.789, 19.036], [5.715, 6.678, 21.11], [3.964, 2.545, 20.817], [9.213, 6.679, 21.108], [5.714, 10.554, 22.585], [2.215, 10.557, 22.575], [8.936, 2.662, 14.246], [2.212, 2.866, 22.63], [4.285, 4.942, 17.794], [3.753, 3.143, 18.597], [3.954, 2.335, 16.84], [9.214, 2.866, 22.634], [9.152, 6.984, 19.065], [5.748, 5.921, 15.223], [3.08, 0.244, 8.702], [3.794, 9.68, 14.674], [7.531, 7.396, 17.022], [9.73, 3.829, 15.447], [7.561, 6.956, 13.483], [8.89, 10.563, 15.727], [3.568, 7.2, 14.173], [5.938, 1.029, 15.171], [2.392, 2.878, 15.628], [0.086, 5.168, 11.627], [2.152, 1.361, 14.441], [6.412, 3.414, 14.519], [0.454, 6.479, 15.283]]}, "run_times": ["melt and quench of 2 cells with the learned potential PET-MAD, 64 runs (158 atoms): 1,966 to 4,964 s each on 4 vCPUs (AMD EPYC, Intel Xeon).", "r²SCAN relaxation, 126 runs (158 atoms): 101 to 1,729 s each on 16 vCPUs (AMD EPYC, Intel Xeon).", "HSE06 single point, 4 runs (158 atoms): 410 to 620 s each on 16 vCPUs (AMD EPYC)."]}